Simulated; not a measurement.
{"what": "the O 1s and Si 2p XPS lines at a defect", "defect": "a dangling bond on O, backed by one Si", "place": "3.1 Å into the amorphous SiO₂ from interface 2, Si(001) under SiO₂", "stack": "SiO₂ on Si(001) (model 4)", "series": ["XPS lines: the dangling bonds of one stack, in a stack of SiO₂ on Si(001) (model 4)"], "model": "The clean cell has 280 atoms and is 11.5 × 11.5 Å in the plane. It repeats 18 Å of Si and 16 Å of amorphous SiO₂, with no vacuum. In the plane the Si has r²SCAN's lattice constant (a = 5.444 Å). The film is one small, fully bonded network of about 2.2 g/cm³, which stands in for the glass. The channel's atoms with one, two and three bonds to O number 1, 5 and 6 at interface 1, and 3, 2 and 6 at interface 2. The cell is one of 48 networks that were annealed by switching bonds under a model of springs, with six H atoms on chosen sorts of site. The learned potential PET-MAD relaxed the lowest, and r²SCAN chose among eight for a low energy, a clean gap, a small field in the channel and a usual density. The cell was aged until 47 anneals and pushes with PET-MAD proposed nothing that r²SCAN put 0.01 eV lower. r²SCAN then relaxed its atoms and its period. A real interface has many local structures, and this is only one.", "method": "XPS binding energies by ΔSCF in VASP 6.6.1, with plane waves to 420 eV and PAW potentials, in the screened hybrid HSE06, the meta-GGA r²SCAN and the GGA PBEsol, each self-consistent. A binding energy is the total energy with one core electron taken from one atom, less the ground state's, with the atoms held. The valence electrons relax about the hole. The hole is spherical and has no spin, and the other core electrons are frozen, so there are no multiplets, spin–orbit splittings, satellites or widths. The structures were relaxed beforehand in our DFT code's HSE06. The runs have the one k-point (¼, ¼, ¼). The electron leaves the cell, and the hole's periodic images are removed by this study's own solution of Komsa and Pasquarello's model, with the layers' calculated optical permittivities. That leaves a lone hole at its nearest interface, with the thick layer on each side going on for ever, and with any layer of under 8.5 Å between them as it is. No layer has free carriers. The defect has the lowest form that a search found near its site, from starts that were built by rule or proposed by learned potentials. It's named as it was built, and its bonds show what it became. Only a few of the added and near atoms have a hole. Most near ones were picked for a bond to an added atom or for the largest change of their potential in our DFT code, so they aren't typical. Each charge has the spin that a search for lower electronic states found in our DFT code, and keeps it with the hole. Of the charges that stayed at the defect, those given are up to three that HSE06 has lowest as the Fermi level crosses the gap of Si, with the one at its top, and the neutral one of a bare O vacancy. None under −4 was tried, and those over +4 only for some impurities and added protons. The defect's own images are removed by that model too, with static permittivities, and its cell is lined up with the clean stack at the far atoms. The PAW files are H, O and Si_GW. VASP's warning from BRMIX comes once, as a charged cell's run starts from neutral atoms' densities, and is harmless there. Where mixing didn't settle, a run went on by direct minimisation, and any error from FEXCP is that first try's.", "known_errors": "Against measurements, this study's HSE06 values (r²SCAN's at metals) were off on average by 0.32 eV (28.4%) in 55 shifts of atoms at interfaces or defects (with the right sign in 50 of the 51 of 0.3 eV or more), 0.33 eV (12.1%) in 16 shifts between layers (with the right sign in 16 of the 16 of 0.3 eV or more) and 0.42 eV (42% of a typical shift of 1 eV) in 38 lines counted from another element's or from a metal's Fermi level. Our marks are 25% with nine right signs in ten for each of the first two groups, and 0.5 eV for the third. By those, the first misses. Without GeO₂'s values, whose miss led us to change Ge's PAW file, the first group was 0.29 eV (26.6%) off, and the first misses. 49 more measured values have no calculated one. A measured peak's assignment to a bonding is itself often inferred, and some were measured on another shell, as Ga's and Ge's 3d. Of the shifts in the first two groups, O's 12 were 0.50 eV (32.1%) off; Si's 36 were 0.20 eV (10.8%) off. As a test of the frozen core, HSE06's shifts between gas molecules were set against all-electron ΔSCF in PySCF: O 1s was, on average over 15 shifts, 0.02 eV (1%) off; Si 2p was, on average over 5 shifts, 0.26 eV (12%) too large. In r²SCAN, a cell of twice the area moved six shifts in three clean stacks by up to 0.04 eV (4% of a shift of 1 eV), and a 4 × 4 mesh of k-points by up to 0.01. A shift between two layers includes this model's interface dipole. Its error can only be judged from the band offsets, which have the functional's own error too. In our DFT code's HSE06 its barrier for holes from Si into amorphous SiO₂, as a mean over its interfaces, is 0.81 eV (18%) under the median of 4 laboratories' measurements. Over this study's defects the size checks average 0.02, 0.03 and 0.07 eV at charges 0, ±1 and ±2 (about 9, 3 and 6% of the initial-state changes), though far-reaching forms have none. At ±3 and ±4, where few have one, the correction for the defect's images averages 0.4 eV (25%). No higher charge has one, so those are the least sure. ", "conventions": "A shift is positive where the binding energy is higher, and counts from a layer's mean line in the clean stack: O 1s from that of the amorphous SiO₂ and Si 2p from that of the Si. A mean line is that of the layer's regular inner atoms, with their mean initial state and the mean screening of up to three of them. A shift's initial-state part is that of the core's Kohn–Sham level in the ground state, and its final-state part is the rest, which comes from how the hole is screened. Each binding energy is calculated as a difference from the same line in a gas, and put on an absolute scale by the measured O 1s at 539.9 eV in H₂O (as given in Huang, J. Chem. Theory Comput., 20, 7990, 2024) and Si 2p at 107.3 eV in SiH₄ (as given in Ozaki, arXiv:1607.05544, 2016). A shift uses no measured value. The valence edge of Si is its bulk's, at the layer's middle in the clean stack, in each functional's own bands, and a crystal's includes spin–orbit coupling. Its distance from this cell's last filled level is our DFT code's, with r²SCAN's for PBEsol. A measurement from the Fermi level is higher by that level's height over the edge. An IAO charge is an atom's charge in our DFT code's intrinsic atomic orbitals, in HSE06, without the hole. Atoms keep their numbers in the clean stack. A depth counts from the plane that divides two layers, which an interface's own atoms can lie on either side of. Both interfaces are Si(001) under SiO₂. Added atoms follow the last. A change is an atom's binding energy with the defect, less its own in the clean stack. Places in Å count from the defect's centre, with z across the layers. A size check is what a cell of twice the area, relaxed again, would add to a line's initial-state part, going by the potential at that atom in our DFT code's HSE06. The values don't include it.", "mean_lines_of_the_clean_stack": [{"line": "Si 2p", "layer": "Si", "inner_atoms": 81, "of_which_a_hole_counts_in_the_mean": 1, "shift_eV": "the zero", "Si 2p binding energy from the valence edge of Si, eV": {"HSE06": 99.18, "r²SCAN": 99.32, "PBEsol": 99.65}, "standard_deviation_of_their_initial_state_shifts_in_PBEsol_eV": 0.1, "slope_of_the_layer's_initial_state_shifts_along_z_in_PBEsol_eV_per_nm": 0.07, "part of the line that is screening by the other layers, in the continuum model, eV": 0.02}, {"line": "Si 2p", "layer": "amorphous SiO₂", "inner_atoms": 27, "of_which_a_hole_counts_in_the_mean": 3, "shift_eV": {"HSE06": 4.06, "r²SCAN": 4.19, "PBEsol": 3.8}, "Si 2p binding energy from the valence edge of Si, eV": {"HSE06": 103.25, "r²SCAN": 103.51, "PBEsol": 103.45}, "standard_deviation_of_their_initial_state_shifts_in_PBEsol_eV": 0.15, "slope_of_the_layer's_initial_state_shifts_along_z_in_PBEsol_eV_per_nm": 0.17, "part of the line that is screening by the other layers, in the continuum model, eV": -0.18}, {"line": "O 1s", "layer": "amorphous SiO₂", "inner_atoms": 60, "of_which_a_hole_counts_in_the_mean": 3, "shift_eV": "the zero", "O 1s binding energy from the valence edge of Si, eV": {"HSE06": 532.27, "r²SCAN": 532.61, "PBEsol": 532.78}, "standard_deviation_of_their_initial_state_shifts_in_PBEsol_eV": 0.14, "slope_of_the_layer's_initial_state_shifts_along_z_in_PBEsol_eV_per_nm": 0.17, "part of the line that is screening by the other layers, in the continuum model, eV": -0.17}], "the_same_atoms_in_the_clean_stack": [{"atom": "O129", "place": "3.3 Å into the amorphous SiO₂ from interface 2", "bonds_angstrom": {"H130": 0.958, "Si153": 1.609}, "bond_angles_degrees": [120], "iao_charge": -0.84, "O 1s shift, eV": {"HSE06": 0.12, "r²SCAN": 0.11, "PBEsol": 0.03}, "parts_of_PBEsol's_shift_eV": {"initial_state": -0.15, "final_state": 0.18}}, {"atom": "Si160", "place": "4.0 Å into the amorphous SiO₂ from interface 2", "bonds_angstrom": {"O267": 1.611, "O226": 1.613, "O211": 1.626, "O247": 1.627}, "iao_charge": 1.85, "Si 2p shift, eV": {"HSE06": 4.13, "r²SCAN": 4.25, "PBEsol": 3.85}, "parts_of_PBEsol's_shift_eV": {"initial_state": 1.61, "final_state": 2.24}}, {"atom": "O267", "place": "4.8 Å into the amorphous SiO₂ from interface 2", "bonds_angstrom": {"Si170": 1.609, "Si160": 1.611}, "bond_angles_degrees": [144], "iao_charge": -0.94, "O 1s shift, eV": {"HSE06": -0.16, "r²SCAN": -0.17, "PBEsol": -0.18}, "parts_of_PBEsol's_shift_eV": {"initial_state": -0.11, "final_state": -0.07}}], "with_the_defect": [{"charge": "−1", "net_spin_moment_mu_B": 0, "Fermi levels at which our DFT code's HSE06 has it lowest of the charges that stayed at the defect, in eV over the valence edge of Si where that layer comes nearest, in a gap of 1.13 eV": [0.0, 1.13], "place": "3.1 Å into the amorphous SiO₂ from interface 2", "new_bonds_angstrom": {"O129–Si160": 1.81}, "atoms_with_a_hole": [{"atom": "O129", "which": "0.0 Å from the defect's centre", "place": "3.1 Å into the amorphous SiO₂ from interface 2", "bonds_angstrom": {"Si153": 1.573, "Si160": 1.806}, "bond_angles_degrees": [153], "iao_charge": -0.93, "O 1s shift, eV": {"HSE06": -2.52, "r²SCAN": -2.5, "PBEsol": -2.38}, "parts_of_PBEsol's_shift_eV": {"initial_state": -1.9, "final_state": -0.48}, "change_eV": {"HSE06": -2.64, "r²SCAN": -2.62, "PBEsol": -2.41}, "parts_of_PBEsol's_change_eV": {"initial_state": -1.75, "final_state": -0.66}, "size_check_eV": 0.02}, {"atom": "Si160", "which": "1.8 Å from the defect's centre", "place": "3.9 Å into the amorphous SiO₂ from interface 2", "bonds_angstrom": {"O226": 1.66, "O211": 1.679, "O247": 1.681, "O267": 1.736, "O129": 1.806}, "iao_charge": 1.8, "Si 2p shift, eV": {"HSE06": 3.06, "r²SCAN": 3.21, "PBEsol": 2.86}, "parts_of_PBEsol's_shift_eV": {"initial_state": 0.76, "final_state": 2.1}, "change_eV": {"HSE06": -1.07, "r²SCAN": -1.04, "PBEsol": -0.99}, "parts_of_PBEsol's_change_eV": {"initial_state": -0.85, "final_state": -0.14}, "size_check_eV": -0.09}, {"atom": "O267", "which": "3.5 Å from the defect's centre", "place": "4.7 Å into the amorphous SiO₂ from interface 2", "bonds_angstrom": {"Si170": 1.566, "Si160": 1.736}, "bond_angles_degrees": [154], "iao_charge": -0.94, "O 1s shift, eV": {"HSE06": -2.48, "r²SCAN": -2.46, "PBEsol": -2.32}, "parts_of_PBEsol's_shift_eV": {"initial_state": -2.11, "final_state": -0.21}, "change_eV": {"HSE06": -2.32, "r²SCAN": -2.29, "PBEsol": -2.14}, "parts_of_PBEsol's_change_eV": {"initial_state": -1.99, "final_state": -0.15}, "size_check_eV": 0.03}], "near_atoms_angstrom": {"O129": [0.0, 0.0, 0.0], "Si153": [-0.78, -0.97, 0.96], "Si160": [0.32, 1.62, -0.75], "O247": [0.3, 0.81, -2.22], "O226": [-0.97, 2.25, 0.09], "O211": [1.75, 1.9, 0.08], "O178": [-0.69, -0.39, 2.48], "O265": [-0.2, -2.49, 1.06], "O244": [-2.39, -1.14, 0.67], "O249": [2.78, 0.16, 1.63], "Si149": [2.34, 1.71, 1.54], "Si161": [-0.5, 0.19, -3.43], "O267": [0.47, 3.12, -1.6], "Si134": [-1.95, 2.73, 1.22], "O184": [1.24, 2.16, 2.66], "O198": [-0.41, -1.44, -3.48], "O239": [-3.44, 1.12, -1.35]}, "PBEsol's initial-state changes of the near atoms' lines, with no hole, eV": {"O129 1s": -1.75, "Si153 2p": -0.74, "Si160 2p": -0.85, "O247 1s": -1.56, "O226 1s": -1.44, "O211 1s": -1.34, "O178 1s": -0.76, "O265 1s": -0.62, "O244 1s": -0.58, "O249 1s": -0.59, "Si149 2p": -0.78, "Si161 2p": -1.04, "O267 1s": -1.99, "Si134 2p": -0.87, "O184 1s": -0.55, "O198 1s": -0.83, "O239 1s": -0.46}}], "agreement_of_the_functionals_on_the_changes": {"margin": 0.1, "all methods": {"on_each_atom's_sign": {"agree": 3, "disagree": 0}, "on_each_pair's_order": {"agree": 3, "disagree": 0}}, "r²SCAN against HSE06": {"on_each_atom's_sign": {"agree": 3, "disagree": 0}, "on_each_pair's_order": {"agree": 3, "disagree": 0}, "mean_difference": 0.0267, "mean_absolute_difference_as_percent_of_the_mean_size": 1.3, "mean_absolute_difference_in_changes_between_atoms_as_percent_of_their_mean_size": 0.6}, "PBEsol against HSE06": {"on_each_atom's_sign": {"agree": 3, "disagree": 0}, "on_each_pair's_order": {"agree": 3, "disagree": 0}, "mean_difference": 0.163, "mean_absolute_difference_as_percent_of_the_mean_size": 8.1, "mean_absolute_difference_in_changes_between_atoms_as_percent_of_their_mean_size": 9.6}}, "median minutes for one hole on 32 CPUs, with each functional starting from the last one's orbitals": {"PBEsol": 5.0, "r²SCAN": 5.9, "HSE06": 24.8}, "run_times": ["single points of the ground state in VASP, in PBEsol, then r²SCAN, then HSE06, 2 runs (279 to 280 atoms): 2,601 to 2,875 s each on 32 vCPUs (AMD EPYC, Intel Xeon).", "single points with a core hole in VASP, in PBEsol, then r²SCAN, then HSE06, 13 runs (279 to 280 atoms): 1,581 to 4,788 s each on 32 vCPUs (AMD EPYC, Intel Xeon)."]}